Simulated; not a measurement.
{"formula": "C5H8N6O", "space_group": "P-1", "property": "effective masses", "method": {"name": "r²SCAN+rVV10 without spin–orbit coupling or phonons, as the bare bands' conductivity masses, averaged over each edge's carriers at 300 K", "program": "The DFT code and BoltzTraP2 26.3.1"}, "notes": ["A carrier's mass is the harmonic mean over directions.", "The distance to the next band is the least at one k-point, among the states within 0.1 eV of the edge.", "Values are capped at 50 mₑ. A heavier mass is only rough, and the interpolation's noise can make it far too light.", "Coordinates of k are in the reciprocal axes of the conventional cell.", "The remaining notes are on the crystal's structure and ground state.", "In a crystal of molecules, the gap in r²SCAN+rVV10 was typically 35 to 45% narrower than by G₀W₀ in our tests."], "caution": "The crystal's structure or ground state is in some doubt; see the notes after the results.", "structure": {"cell": {"a": 7.133, "b": 6.807, "c": 7.424, "alpha": 98.71, "beta": 96.86, "gamma": 104.2}, "sites": [["C", "2i", 0.0187, 0.243, 0.4542], ["C", "2i", 0.0906, 0.7545, 0.3997], ["C", "2i", 0.1373, 0.2036, 0.2051], ["C", "2i", 0.1878, 0.4655, 0.7899], ["C", "2i", 0.2142, 0.3554, 0.4961], ["H", "2i", 0.156, 0.1595, 0.0638], ["H", "2i", 0.1718, 0.5967, 0.0498], ["H", "2i", 0.2664, 1.0143, 0.8024], ["H", "2i", 0.3436, 0.9469, 0.5474], ["H", "2i", 0.3524, 0.8683, 0.3138], ["H", "2i", 0.3938, 0.6857, 0.9771], ["H", "2i", 0.3798, 0.2301, 0.772], ["H", "2i", 0.4309, 0.3936, 0.3185], ["O", "2i", 0.401, 0.1051, 0.8087], ["N", "2i", 0.0024, 0.6413, 0.2338], ["N", "2i", 0.027, 0.852, 0.7295], ["N", "2i", 0.267, 0.5735, 0.9612], ["N", "2i", 0.2794, 0.8589, 0.4224], ["N", "2i", 0.288, 0.3283, 0.3356], ["N", "2i", 0.3081, 0.4665, 0.6619]], "relaxed_in": "r²SCAN+rVV10", "starting_structure": "a measured one from the Crystallography Open Database"}, "values": {"electron_mass_mₑ": 3.2, "electron_masses_by_direction_mₑ": {"at 5° from [11−1]": 2.3, "at 27° from a": 3.9, "at 13° from [011]": 4.2}, "electron_density_of_states_mass_mₑ": 4.3, "effective_density_of_conduction_states_at_300_K_per_cm3": 2.3e+20, "conduction_bottom_at": "near k = (0.05, 0.12, 0.2)", "distance_to_the_next_conduction_band_eV": 0.29, "hole_mass_mₑ": 5.6, "hole_masses_by_direction_mₑ": {"along c": 2.0, "at 8° from b": 47, "at 2° from the normal to the bc plane": "over 50"}, "hole_density_of_states_mass_mₑ": 9.7, "effective_density_of_valence_states_at_300_K_per_cm3": 7.6e+20, "valence_top_at": "zone-boundary point k = (0, 0.5, −0.5)", "distance_to_the_next_valence_band_eV": 0.05}, "ground_state": {"method": "r²SCAN+rVV10", "program": "dft", "energy_above_hull_meV_per_atom": 79, "magnetic_order": "none"}, "notes_on_the_results": {"notes": ["Holes, whose edge lies at the zone-boundary point k = (0, 0.5, −0.5): 1.96 mₑ along c, 46.7 at 8° from b and 180 at 2° from the normal to the bc plane, with a harmonic mean of 5.59. Their density-of-states mass, with all bands and valleys, is 9.70 mₑ. At the edge's own wavevector, the next band lies 0.16 eV lower. Among the states within 0.1 eV of the edge, that vertical distance falls to about 0.05 eV.", "The remaining notes are on the crystal's structure and ground state.", "Learned potentials relaxed some other structures of this formula and put them higher, and DFT didn't calculate them, so one may still be lower."], "on_the_method": {"known_error": "We have no test on crystals of molecules or on bands as narrow as its electrons' and holes', whose masses depend strongly on the functional, and whose real carriers often hop as small polarons."}}, "run_times": {"this_property": ["r²SCAN+rVV10 single point with band energies, 6 runs (40 atoms, 36 k-points): from 4 s (bands at 1 k-point) to 21 s (bands at 320 k-points) on 16 vCPUs, summing to 81 s.", "BoltzTraP2, band interpolation and Boltzmann transport (40 atoms, 4 bands, 385 irreducible k-points): 6 s on 4 vCPUs (AMD EPYC).", "Together these used 22 vCPU-minutes."]}}